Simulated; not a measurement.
{"formula": "SrSiO3", "space_group": "P2_12_12_1", "property": "Bader charges", "method": {"name": "r²SCAN, with Bader's analysis of the density", "program": "our DFT code", "known_error": "In our tests on over 100 crystals, our DFT code's and VASP's mean charges of an element differed by 0.01 e in the median, and by about 0.3 e at most, in perchlorates, where our DFT code's match a calculation with all the electrons."}, "notes": ["Sites are numbered by element in the order of the structure's list, and are given only where an element's atoms differ by 0.05 e or more.", "A Bader charge is not an oxidation state: in a salt it's usually smaller, and in an alloy it also counts how the atoms share the space.", "Our own script averages the atoms' charges, and gives any maximum of the density on a bond between two like atoms of a non-metal or metalloid to those atoms.", "The remaining notes are on the crystal's structure and ground state.", "The gap in r²SCAN is typically 20 to 30% too narrow, by our tests."], "caution": "The crystal's structure or ground state is in some doubt; see the notes after the results.", "values": {"mean_charges_e": {"Sr": 1.68, "Si": 3.3, "O": -1.66}, "charges_of_unlike_sites_e": {"O1": -1.7, "O2": -1.64, "O3": -1.64}, "mean_basin_volumes_Å3": {"Sr": 17.6, "Si": 2.8, "O": 16.9}}, "structure": {"cell": {"a": 4.415, "b": 5.367, "c": 11.998}, "sites": [["Sr", "4a", 0.2197, 0.1797, 0.3613], ["Si", "4a", 0.1724, 0.8109, 0.5759], ["O", "4a", 0.1947, 0.2812, 0.9521], ["O", "4a", 0.2342, 0.1035, 0.5886], ["O", "4a", 0.2519, 0.6266, 0.6761]], "relaxed_in": "r²SCAN", "starting_structure": "a calculated one from the Open Quantum Materials Database"}, "ground_state": {"method": "r²SCAN", "program": "our DFT code", "energy_above_hull_meV_per_atom": 45, "magnetic_order": "none"}, "notes_on_the_results": {"notes": ["The remaining notes are on the crystal's structure and ground state.", "The crystal lies 45 meV per atom above another structure of this formula, a measured one (COD 2006166) in space group C2/c."]}, "run_times": {"this_property": ["Our DFT code, r²SCAN single point with Bader charges (20 atoms, 168 k-points): 35 s on 4 vCPUs (AMD EPYC)."]}}